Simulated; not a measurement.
{"formula": "MnGe", "space_group": "P6_3/mmc", "property": "magnetocrystalline anisotropy and orbital moments", "method": {"name": "r²SCAN with spin–orbit coupling, in the projected form, by second variation, summed by tetrahedra, without the spins' canting", "program": "dft", "known_error": "On 20 ferromagnetic metals in our tests, given their measured structures and orders, it had the measured easy direction for 16 and the anisotropy constant within a factor of two for 10, but another order can reverse its sign. r²SCAN has no unique form for spins that can tilt. On 60 random magnets with small cells, in the DFT code but with smearing, older PAW data and coarser k-meshes, the spin–orbit part in its multicollinear form, which we trust less, differed from the projected form's by a median of 21%, and had the other sign for 6."}, "notes": ["The anisotropy is for 0 K, and includes the dipolar energy. We haven't tested the orbital moments against measurements.", "The remaining notes are on the crystal's structure and ground state.", "r²SCAN can give a metal moments that are too large, or that the real one lacks, and can choose the wrong order.", "r²SCAN's large moments on Mn made several metals' volumes over 5% too large in our tests."], "structure": {"cell": {"a": 3.59, "c": 5.834}, "sites": [["Mn", "2a", 0, 0, 0], ["Ge", "2c", "1/3", "2/3", 0.25]], "relaxed_in": "r²SCAN", "starting_structure": "a calculated one from the Open Quantum Materials Database"}, "values": {"anisotropy_constant_MJ_per_m3": -0.057, "anisotropy_energy_meV_per_magnetic_atom": -0.012, "easy_plane_at_right_angles_to": "c", "direction_is_clear_of_the_k_point_error": true, "field_that_turns_it_out_of_the_plane_T": 0.13, "spin_magnetisation_T": 1.09, "orbital_moments_μB": {"spins along c": {"Mn": 0.01}, "spins along a": {"Mn": 0.016}}}, "measured": ["Measured on MnGe (B20, P213): saturation moment per atom 0.95 μB (in a saturating field, 5 K, approximate; field-induced technical saturation above about 13 T, helimagnet, magnetization curves).", "Measured on MnGe (cubic B20 (FeSi type), P213): saturation moment per atom 1 μB (ceramic, high-field magnetisation)."], "ground_state": {"method": "r²SCAN", "program": "dft", "energy_above_hull_meV_per_atom": 30, "magnetic_order": "ferromagnetic"}, "notes_on_the_results": {"notes": ["Spin–orbit coupling is added to the collinear state by second variation. In r²SCAN the spin moments within atomic spheres are Mn 3.31, Ge −0.23 μB.", "The spins lie in the plane at right angles to c. Along c they cost 0.0116 meV per magnetic atom more, so K = −0.057 MJ/m³, to within about 0.010 from the k-points and how they are summed.", "In meV per magnetic atom, the energy along a less that along c is made of −0.0337 from spin–orbit coupling in second variation with smearing, −0.0015 from removing the smearing and +0.0235 from the dipolar fields between the atoms (without a sample's shape). Half the change in each element's spin–orbit energy is Mn −0.0448, Ge +0.0096. That splits what two elements cause together equally between them, and would add up to the first part if second order were exact.", "Orbital moments are means over a site's atoms, projected on orthogonalised (Löwdin) atomic orbitals, in second variation, and positive where parallel to the atom's spin.", "It counts as an easy plane, so no magnetic hardness is given.", "The dipolar part is summed over the spin density of the run without spin–orbit coupling. It leaves out each atom's field on itself, taking an atom to be all the points that lie nearest to it. With touching spheres as the atoms, it would be +0.0202 meV per magnetic atom, in place of +0.0235.", "In its projected form, r²SCAN sees the spin density only along the direction that is being tested, so a tilt of the spins away from that direction has no exchange field. Symmetry lets the spins cant when they lie along some of these directions. The projected form leaves out the energy of that canting, which can exceed the whole anisotropy, and reverse its sign.", "The finest k-mesh has 3,024 points. The directions' energies are summed on it by tetrahedra, which have no smearing but converge more slowly with the k-mesh. The density, the spin and orbital moments and the elements' shares have a Gaussian smearing of 0.1 eV. The PAW data and the cutoff, of 528 eV, are the defaults of the DFT code.", "The remaining notes are on the crystal's structure and ground state.", "The crystal's relaxation began in space group Pnma with 8 atoms in the primitive cell, and ended within 0.03 Å of the higher symmetry of space group P6_3/mmc."]}, "run_times": {"this_property": ["r²SCAN single point (8 atoms, 378 k-points, spin-polarised): 46 s on 4 vCPUs (Intel Xeon).", "NumPy and SciPy, dipolar sum over the spin density: 6 s on 4 vCPUs (Intel Xeon).", "r²SCAN single point with force-theorem magnetic anisotropy, continued from the converged state (8 atoms, 378 k-points, 3,024-point k-mesh for the non-self-consistent bands, spin-polarised): 8.4 min on 4 vCPUs (Intel Xeon).", "Together these used 37 vCPU-minutes."]}}